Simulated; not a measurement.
{"property": "binding of a point defect to a dislocation", "host": "CdTe", "host_structure": "zinc-blende", "dislocation": "Frank partial of interstitial type", "burgers_vector": "1/3⟨111⟩, 3.79 Å long", "line": "⟨110⟩", "fault_plane": "{111}", "core": "Te core", "form": "a bonding that the learned potential proposed", "defect": "Na in place of Cd", "series": ["Substitutes for Cd, and its vacancy, at the Frank partial of interstitial type (Te core) in CdTe, by defect", "Na in place of Cd at the dislocations of CdTe, by dislocation"], "definition": "The defect's energy in the perfect crystal less that at its best place found at the core, each over the same cell without it, so that a positive value means attraction. The defect is defined by the atoms added and removed, and may take any shape. The main value has the Fermi level at the middle of each method's own gap, and on each side the charge that HSE06 makes stable there, among those found. The cores' own bands keep their filling.", "cell": "A periodic cell of 624 atoms, 18.5 Å long along the line, has two straight dislocations of opposite sign, joined by a ribbon of extrinsic stacking fault. Each lies 24 Å from the nearest other, and the cell was strained to cancel its mean stress, except along the line. The two cores are chemically unlike, and can carry opposite charges, which shifts each one's electrostatic potential. One dislocation takes the defect.", "method": "Plane-wave PAW DFT in our DFT code, at 0 K, with no vibrations or spin–orbit coupling. Every run has a cutoff of 330 eV (the middle of its fade, and below the program's default for many elements), with our DFT code's larger frozen core for Cd and Te, and Gaussian smearing of 0.01 eV. r²SCAN relaxed the structures, at its own lattice. The values in HSE06 and a dielectric-dependent r²SCAN hybrid (13.3% exact exchange, which is 1/ε∞ in r²SCAN) are single points on those. Each supercell's energy follows our DFT code's search for lower electronic states, magnetic ones included. The reference is a perfect supercell of 576 atoms with the same length along the line. Forces are under 0.02 eV/Å, at the k-point (¼, ¼, ¼). Charged cells have Kumagai and Oba's correction, with r²SCAN's static permittivity (a mean of 10.7), and the two cells are aligned by the potential at the atoms farthest from the cores. A charge counts only where our own test finds its carriers bound to the defect, and not spread through the cell or along a core. A carrier that only a hybrid's own relaxation would trap is missed.", "search": "At the core the learned potential PET-MAD made 64 relaxations, from unlike sites and from random leaps. At each charge of the main search another learned potential relaxed 44 starts. DFT relaxed 20 structures: the lowest of those and some sites picked for their strain or bonding, and at other charges its own lowest and some with a bond opened. The perfect crystal was searched likewise, with 4 in DFT.", "known_errors": "This kind of calculation missed its small check against measurements. In Si, r²SCAN binds neutral O 44% and neutral B 90% more strongly than measured, and neutral Au 53% more weakly, though measurements average over sites. A weaker check of sites, mostly against images of nitride alloys, passed with 9 of 10: in eight cases in GaN, AlN and diamond (four from one experiment) r²SCAN puts the solute on the observed side of the core, as its size alone would, and in GaN it picks the dislocation that gathers more Al, but not the one that gathers more Mg. Binding energies in other hosts, and the charge levels, are unchecked. In 15 repeats, a cell with 1.8 times the atoms changed r²SCAN's binding by 0.025 eV (3%) on average, and by up to 0.08 eV (20%) for a charged dopant in GaAs. In 5, a longer line changed it by 0.016 eV (1%) on average. In 29 random cases, two searches from different seeds, one twice as wide and neither with exchanges of atoms, gave main values within 0.05 eV in 25. For a vacancy and an interstitial in SiC they differed by 0.6 and 0.7 eV (19 and 66%). In 6 cases the energy at some charge differed by over 0.1 eV, so the other charges and the levels are less sure. On 67 bindings in 14 semiconductors, r²SCAN in VASP differed by 0.024 eV (2%) on average, and at most by 0.18 eV (43%), for Cu in InP. That leaves out five in which VASP ended in another spin state, and those in which it gave no value. In 58 tests of r²SCAN, PBEsol and RPBE on small cells, these settings gave forces within 0.5% of those at 600 eV with the default cores.", "doubts": ["A charged defect's binding here includes the electrostatic potential of a charged line, which depends on the distance to the other core, and in a real crystal on its screening."], "charge": {"at_the_core": -1, "in_the_perfect_crystal": -1}, "binding_energy_eV": {"r²SCAN": 0.55, "HSE06": 0.57, "dielectric-dependent r²SCAN hybrid": 0.59}, "agreement": "All find attraction. They span 0.04 eV, or 7% of their mean size.", "by_charge": {"+3": {"r²SCAN at the core": "changes the other dislocation's bonds, probably by passing carriers to it", "r²SCAN in the perfect crystal": "not calculated"}, "+1": {"r²SCAN at the core": "6 Te at 3.10–3.61 Å, 0.0 μB", "r²SCAN in the perfect crystal": "leaves holes in a band"}, "0": {"r²SCAN at the core": "5 Te + 1 Cd at 3.03–3.62 Å, 1.0 μB", "r²SCAN in the perfect crystal": "leaves holes in a band"}, "−1": {"r²SCAN at the core": "4 Te at 3.06–3.08 Å, 0.0 μB", "r²SCAN in the perfect crystal": "4 Te at 2.95 Å, 0.0 μB", "binding_eV": {"r²SCAN": 0.55, "HSE06": 0.57}}}, "charge_levels": {"about": "Transitions between the charges that count, in eV above the perfect crystal's valence edge, so with no shallow, hydrogen-like ones. HSE06 has only the charges that r²SCAN makes stable in or near its gap, at the core or in the crystal. The core's are given only within the window in which the clean core stays neutral, as judged by the clean array's bands and by opening or forming a bond to trap two carriers, with like trials of one.", "r²SCAN": {"crystal's_gap": 1.17, "in_the_perfect_crystal": "none found", "window": [0.27, 1.13], "at_the_core": {"+1/−1": 0.41}, "binding_eV_with_the_Fermi_level_at_the_window's_ends": [0.83, 0.55]}, "HSE06": {"crystal's_gap": 1.52, "in_the_perfect_crystal": "none found", "window": [0.33, 1.44], "at_the_core": {"+1/−1": 0.69}, "binding_eV_with_the_Fermi_level_at_the_window's_ends": [1.29, 0.57]}}, "by_place": {"about": "r²SCAN's binding at each unlike place that it relaxed, with the charge −1 there and in the perfect crystal.", "columns": ["x from the core's middle (Å)", "y", "the clean site's volume (% over the crystal's)", "nearest atoms", "binding (eV)"], "rows": [[4.3, -0.2, 8.6, "4 Te at 3.06–3.08 Å", 0.55], [3.4, 3.8, 8.6, "4 Te at 3.01–3.11 Å", 0.52], [-2.4, 1.1, 2.6, "4 Te at 3.08–3.23 Å", 0.48], [0.8, -0.5, 14.5, "4 Te + 1 Cd at 2.99–3.65 Å", 0.18], [12.7, -11.6, 0.2, "4 Te at 2.95–2.96 Å", 0.02, "between the dislocations"], [-4.3, -2.5, -8.4, "4 Te at 2.92–3.01 Å", -0.23]]}, "structures_in_r²SCAN": {"about": "Of the main states. Atoms are given in Å from the guest, with z along the line, and at the core y normal to {111}. The crystal's nearest neighbours are 2.84 Å apart. A Löwdin charge depends on its basis, and suits only a comparison of the two places.", "clean_core": {"period_ang": 9.27, "in_9.27_ang_of_line": {"rings_of_3_4_5_or_7_atoms": {"4": 1, "5": 2, "7": 1}, "atoms_without_their_four_usual_neighbours": {"Cd bonded to 3 Te": 1, "Te bonded to 1 Cd and 2 Te": 1, "Te bonded to 2 Cd and 1 Te": 1, "Te bonded to 3 Cd": 3, "Te bonded to 3 Cd and 1 Te": 1}}, "shortest_and_longest_bonds_ang": {"Cd–Te": [2.69, 3.06], "Te–Te": [2.75, 2.81]}, "least_and_greatest_bond_angle_deg": [78, 152]}, "at_the_core": {"ang_from_the_core's_middle": 4.3, "side": "away from the extra half-plane (stretched)", "clean_site's_Voronoi_volume_percent_over_the_crystal's": 8.6, "clean_site's_neighbours": {"Te": 4}, "electron's_potential_energy_at_the_clean_site_over_the_far_atoms'_eV": -0.17, "nearest_atoms": "4 Te at 3.06–3.08 Å", "ang_off_its_site": 0.29, "host_atoms_that_moved_over_0.3_bonds": 0, "Lowdin_charge_e": 0.62, "moment_added_to_the_cell_muB": 0.0, "charge_correction_eV": 0.05, "atoms": ["Na 0.00 0.00 0.00", "Te 1.70 -1.15 2.27", "Te 1.63 -1.15 -2.34", "Te -2.42 -1.90 0.05", "Te 0.10 3.07 -0.07", "Cd -3.23 -1.76 -2.55", "Cd 0.24 -0.38 4.56", "Cd 0.22 -0.39 -4.64", "Cd 2.86 3.73 -0.05", "Cd -0.93 4.07 2.34", "Cd 4.32 -0.17 2.29", "Cd 4.28 -0.17 -2.38", "Cd 1.75 -3.97 2.28", "Cd -1.20 4.12 -2.38", "Cd 1.70 -3.98 -2.37", "Te -2.33 -1.54 4.17"]}, "in_the_perfect_crystal": {"nearest_atoms": "4 Te at 2.95 Å", "ang_off_its_site": 0.02, "host_atoms_that_moved_over_0.3_bonds": 0, "Lowdin_charge_e": 0.6, "moment_added_to_the_cell_muB": 0.0, "charge_correction_eV": 0.06, "atoms": ["Na 0.00 0.00 0.00", "Te -2.78 -0.99 0.00", "Te 1.41 -0.99 -2.40", "Te 0.01 2.95 0.00", "Te 1.41 -0.99 2.40", "Cd 0.05 -0.03 4.64", "Cd 0.05 -0.03 -4.64", "Cd -4.04 -0.03 2.30", "Cd -4.04 -0.03 -2.30", "Cd -1.31 3.82 2.30", "Cd -1.31 3.82 -2.30", "Cd -2.71 -3.78 0.00", "Cd 2.66 3.81 0.00", "Cd 1.38 -3.78 -2.35", "Cd 4.02 -0.03 -2.35", "Cd 4.02 -0.03 2.36", "Cd 1.38 -3.78 2.36"]}}, "run_times": ["r²SCAN relaxation of the host alone in the dipole's cell, with a search for lower electronic states, in our DFT code (624 atoms): 90 s on one H100.", "a search of a defect's sites and shapes, with the learned potential PET-MAD, 2 runs (576 to 624 atoms): 178 to 359 s each on 16 vCPUs (AMD EPYC).", "r²SCAN relaxation of the defect in the dipole's cell, with a search for lower electronic states, in our DFT code, 20 runs (624 atoms): 88 to 976 s each on one H100.", "relaxations with a learned potential, and not DFT, 7 runs (576 to 624 atoms): 3 to 13 s each on one shared H100.", "r²SCAN relaxation of the host after the guest has left, in the dipole's cell, with a search for lower electronic states, in our DFT code, 4 runs (624 atoms): 96 to 126 s each on one H100.", "HSE06 single point of the defect in the dipole's cell, with a search for lower electronic states, in our DFT code, 2 runs (624 atoms): 194 to 221 s each on one H100.", "HSE06 single point of the host alone in the dipole's cell, with a search for lower electronic states, in our DFT code (624 atoms): 216 s on one H100.", "r²SCAN relaxation of carriers that the clean core traps, in the dipole's cell, with a search for lower electronic states, in our DFT code, 10 runs (624 atoms): 137 to 560 s each on one H100.", "HSE06 single point of carriers that the clean core traps, in the dipole's cell, with a search for lower electronic states, in our DFT code, 3 runs (624 atoms): 194 to 217 s each on one H100.", "dielectric-dependent r²SCAN hybrid single point of the defect in the dipole's cell, with a search for lower electronic states, in our DFT code (624 atoms): 301 s on one H100.", "dielectric-dependent r²SCAN hybrid single point of the host alone in the dipole's cell, with a search for lower electronic states, in our DFT code (624 atoms): 301 s on one H100.", "r²SCAN relaxation of the host alone in the perfect supercell, with a search for lower electronic states, in our DFT code (576 atoms): 61 s on one H100.", "r²SCAN relaxation of the defect in the perfect supercell, with a search for lower electronic states, in our DFT code, 4 runs (576 atoms): 68 to 145 s each on one H100.", "HSE06 single point of the defect in the perfect supercell, with a search for lower electronic states, in our DFT code (576 atoms): 180 s on one H100.", "HSE06 single point of the host alone in the perfect supercell, with a search for lower electronic states, in our DFT code (576 atoms): 135 s on one H200.", "dielectric-dependent r²SCAN hybrid single point of the defect in the perfect supercell, with a search for lower electronic states, in our DFT code (576 atoms): 248 s on one H100.", "dielectric-dependent r²SCAN hybrid single point of the host alone in the perfect supercell, with a search for lower electronic states, in our DFT code (576 atoms): 201 s on one H200."]}